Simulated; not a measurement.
{"formula": "Fe4TeSe3", "space_group": "Amm2", "property": "magnetic ground state among collinear orders", "method": {"name": "r²SCAN+rVV10", "program": "dft", "known_error": "On insulators without a U in our tests, it told rightly whether a magnet has a net moment or is an antiferromagnet in 124 of 135, missed measured ordered moments by 0.4 μB on average, and gave an order to 9 of 22 that really have none. Its competing phases and elements may have used one too. Put on one zero, their energies agreed within 0.13 meV per atom in nine of ten, but about one magnetic run in fifty ended in another state."}, "notes": ["The moments are spins alone, and a site's is that within a sphere whose radius is about 0.4 of its atom's shortest bond.", "A label such as Fe1 counts that element's sites, in the structure's order.", "The values with spin–orbit coupling rest on a further run, with no atom moved and the spins started along c. All the others leave it out.", "In square sheets of Fe in tetrahedra, r²SCAN gives moments that are too large, and often a gap. Real crystals with such sheets are mostly metals, with smaller moments or, as in FeSe and LiFeAs, no magnetic order."], "caution": "Some of these results are doubtful; see the notes after them.", "structure": {"cell": {"a": 3.939, "b": 7.865, "c": 11.464}, "sites": [["Fe", "2a", 0, 0, -0.0022], ["Fe", "2a", 0, 0, 0.5], ["Fe", "4e", 0.5, 0.2519, 0.4993], ["Te", "2b", 0.5, 0, 0.3523], ["Se", "2b", 0.5, 0, 0.8735], ["Se", "4d", 0, 0.2496, 0.6232]], "relaxed_in": "r²SCAN+rVV10", "starting_structure": "a calculated one from the Materials Project"}, "values": {"magnetic_order": "antiferromagnetic", "kind_of_order_is_decided_in_this_method": true, "net_moment_μB_per_formula_unit": 0.0, "site_moments_μB": {"Fe1": [3.05, -3.05], "Fe2": [3.02, -3.02], "Fe3": [3.04, -3.04]}, "with_spin_orbit": {"sizes_of_spin_moments_μB": {"Fe": 3.03}}, "without_it_on_the_same_k_points": {"sizes_of_spin_moments_μB": {"Fe": 3.04}}, "list_of_orders": [{"order": "the ground state's order (spins opposed in half of the Fe1–Fe3 pairs at 2.77 Å, half of the Fe2–Fe3 pairs at 2.79 Å, all of the Fe1–Fe2 pairs at 3.93 Å and all at 5.74 Å)", "energy_meV_per_magnetic_atom": -328}, {"order": "spins opposed in half of the Fe1–Fe3 pairs at 2.77 Å, half of the Fe2–Fe3 pairs at 2.79 Å, all of the Fe1–Fe2 pairs at 3.93 Å and none at 5.74 Å", "energy_meV_per_magnetic_atom": -327}, {"order": "spins opposed in half of the Fe1–Fe3 pairs at 2.77 Å, half of the Fe2–Fe3 pairs at 2.79 Å, none of the Fe1–Fe2 pairs at 3.93 Å and none at 5.74 Å", "energy_meV_per_magnetic_atom": -294}, {"order": "spins opposed in all of the Fe1–Fe3 pairs at 2.77 Å, all of the Fe2–Fe3 pairs at 2.79 Å, none of the Fe1–Fe2 pairs at 3.93 Å and none at 5.74 Å", "energy_meV_per_magnetic_atom": -127}, {"order": "parallel spins", "energy_meV_per_magnetic_atom": 0}]}, "ground_state": {"method": "r²SCAN+rVV10", "program": "dft", "energy_above_hull_meV_per_atom": 3}, "notes_on_the_results": {"notes": ["By their coarse meshes of k-points, the list's energies can be several meV off.", "Spins are opposed in half of the Fe1–Fe3 pairs at 2.77 Å and in half of the Fe2–Fe3 pairs at 2.79 Å.", "This is the lowest state found from 27 collinear starts. The list's distances and energies, per Fe, are from rougher runs with fewer k-points, on one structure close to the final one. With the two compared states relaxed and with the full k-points, this state lies 290 meV per Fe below parallel spins. The list leaves out further states, from −126 up. In the list, the state at 0 is a metal.", "In its magnetic order, a distortion strains the crystal by up to 2.8% and shifts atoms by up to 0.02 Å, which is averaged out in the structure that is given."]}}